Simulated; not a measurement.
{"formula": "Y2AgGa", "space_group": "Amm2", "property": "relaxed structure and formation energy", "method": {"name": "r²SCAN", "program": "dft", "known_error": "On alloys and other crystals with few anions or none in our tests, it missed measured formation enthalpies by 0.05 eV per atom and volumes by 1.5% on average. Its competing phases and elements may have used any of our builds. Put on one zero, their energies agreed within 0.13 meV per atom in nine of ten, but about one magnetic run in fifty ended in another state."}, "notes": ["A learned potential took the relaxation's first steps, and DFT finished it. No distortion of lower symmetry was looked for, except any that an order of spins or orbitals brings, so the crystal may be unstable against one.", "The hull is built from a list of measured and predicted phases of these elements, in the same method. Most of those were relaxed by a learned potential and then loosely by DFT, which in a few left the potential's cell as it was.", "In our tests the cohesive energies of 22 transition metals missed by 0.4 eV per atom on average, and a compound carries its elements' errors in proportion.", "The states at the Fermi level are averaged over about 0.1 eV.", "A label such as Y1 counts that element's sites, in the structure's order.", "The formation energy is relative to hcp Y (ferromagnetic in r²SCAN, unlike the real metal; the moments lower that metal by about 40 meV per Y atom), fcc Ag and α-Ga."], "caution": "Some of these results are doubtful; see the notes after them.", "values": {"formation_energy_eV_per_atom": -0.496, "energy_above_hull_meV_per_atom": 48, "cohesive_energy_eV_per_atom": 3.98, "band_gap_eV": 0.0, "states_at_fermi_level_per_eV_per_atom": 0.67, "unenhanced_sommerfeld_coefficient_mJ_per_K2_per_mol_of_atoms": 1.57, "density_g_per_cm3": 6.1, "volume_Å3_per_atom": 24.2, "magnetic_order": "ferromagnetic", "kind_of_order_is_decided_in_this_method": false, "net_moment_μB_per_formula_unit": 0.34, "dimensions_of_bonding": 3, "is_polar": true, "nearest_neighbours_Å": {"Ag–Ga": 2.85, "Y–Ga": 3.05, "Y–Ag": 3.07}, "neighbours": {"Y1": "4 Ga at 3.05 Å, 3 Ag (2 at 3.10 and 1 at 3.17 Å) and 6 Y (4 at 3.78 and 2 at 3.79 Å)", "Y2": "4 Ag at 3.07 Å, 3 Ga (1 at 3.08 and 2 at 3.17 Å) and 6 Y (4 at 3.78 and 2 at 3.79 Å)", "Ag": "2 Ga at 2.85 Å and 7 Y (4 at 3.07, 2 at 3.10 and 1 at 3.17 Å)", "Ga": "2 Ag at 2.85 Å and 7 Y (4 at 3.05, 1 at 3.08 and 2 at 3.17 Å)"}, "shortest_distances_of_other_pairs_Å": {"Ag–Ag": 3.79, "Ga–Ga": 3.79}, "lowest_mixture_of_other_formulas": [{"formula": "YAg", "space_group": "Pm-3m", "share_of_atoms": 0.5, "formation_energy_eV_per_atom": -0.323, "structure_is_from": "the Materials Project"}, {"formula": "YGa", "space_group": "Cmcm", "share_of_atoms": 0.5, "formation_energy_eV_per_atom": -0.764, "structure_is_from": "the Materials Project"}], "energy_above_that_mixture_meV_per_atom": 48}, "structure": {"cell": {"a": 4.54, "b": 3.794, "c": 11.24}, "sites": [["Y", "2a", 0, 0, 0], ["Y", "2b", 0.5, 0, 0.291], ["Ag", "2a", 0, 0, 0.718], ["Ga", "2b", 0.5, 0, 0.5649]], "relaxed_in": "r²SCAN", "before_relaxation": {"source": "a guess, made by putting other elements into a known structure and scaling its cell", "space_group": "Amm2", "cell": {"a": 4.509, "b": 3.805, "c": 11.302}, "sites": [["Y", "2a", 0, 0, 0], ["Y", "2b", 0.5, 0, 0.298], ["Ag", "2a", 0, 0, 0.7231], ["Ga", "2b", 0.5, 0, 0.5764]]}}, "notes_on_the_results": {"notes": ["Another structure of this formula, one from the Materials Project in space group Fm-3m, lies 26 meV per atom below the crystal. That structure has a formation energy of −0.522 eV per atom and 23.4 Å³ per atom, and is listed with 4 atoms in its primitive cell. On its own mesh of k-points, that structure's gap is zero in r²SCAN.", "The magnetic order is undecided, since the lowest states are too close to rank with confidence. DFT often gives a metal weak moments that the real one lacks, so this one's may not be real."]}, "run_times": {"relaxation_and_ground_state": ["The learned potential PET-MAD, first guess at the structure, which DFT may not use (4 atoms): 15 s on 4 vCPUs (AMD EPYC).", "r²SCAN single point, 9 runs: from 11 s (4 atoms, 320 k-points, light settings) to 86 s (8 atoms, 160 k-points, spin-polarised, light settings) on 4 vCPUs (Intel Xeon), summing to 6.0 min.", "r²SCAN single point, 2 runs (8 atoms, 192 k-points, spin-polarised, light settings): 20 to 21 s each on 16 vCPUs (Intel Xeon).", "r²SCAN relaxation (4 atoms, 420 k-points, 4 steps): 37 s on 4 vCPUs (Intel Xeon).", "r²SCAN relaxation, 3 runs (4 atoms, 2,160 k-points): from 29 s (4 steps) to 2.2 min (spin-polarised, 6 steps) on 16 vCPUs (Intel Xeon), summing to 4.8 min.", "r²SCAN single point with band energies (4 atoms, 2,160 k-points, bands at 369 k-points, spin-polarised): 94 s on 16 vCPUs (Intel Xeon).", "Together these used 2.3 vCPU-hours."]}}